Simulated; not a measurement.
{"formula": "SrCu2Ga", "space_group": "R-3m", "property": "surface energy and work function", "of": {"face": "(0 0 0 1)", "termination": "half a plane of Sr, with Cu at 2.32 Å beneath it as cut"}, "method": {"name": "r²SCAN on a slab", "program": "dft", "known_error": "In our r²SCAN tests, work functions were 0.2 eV too low on average and up to 0.7 (37 faces of 16 crystals), and five elements' mean surface energies within 21% of measurement; compounds' are untested."}, "notes": ["The surface stress is rough: in our test on one face of a metal, it went from 0.8 to 1.9 N/m with the mesh and the thickness.", "The cut leaves half of one plane on each side, and a face that ends in a whole plane can have very different values.", "The cut breaks 25.7 Sr–Cu (3.01 to 3.37 Å) and 19.3 Sr–Ga (3.62 Å) bonds per nm², for the two new faces together.", "The slab is bare and stoichiometric. A learned potential (PET-OMat) chose its cut and starting positions, from which r²SCAN relaxed it. A reconstruction may have been missed, and no other thickness was tried."], "values": {"surface_energy_J_per_m2": 0.92, "work_function_eV": 2.47, "tensile_surface_stress_averaged_over_directions_N_per_m": 0.2, "outer_atoms_move_out_from_slab_middle_A": {"Sr": -0.29}}, "structure": {"cell": {"a": 4.239, "c": 15.982}, "sites": [["Sr", "3a", 0, 0, 0], ["Cu", "6c", 0, 0, 0.1882], ["Ga", "3b", 0, 0, 0.5]], "relaxed_in": "r²SCAN", "starting_structure": "a measured one from the Crystallography Open Database", "slab": {"atoms": 24, "thickness_A": 16.0, "surface_cell": {"a": 4.24, "b": 7.34, "gamma": 90.0}}}, "ground_state": {"method": "r²SCAN", "program": "dft", "energy_above_hull_meV_per_atom": 0, "magnetic_order": "none"}, "notes_on_the_results": {"notes": ["Another cut of this face gives 0.86 J/m², as the mean of its two sides."]}, "run_times": {"this_property": ["The learned potential PET-OMat, first guess at the structure, which DFT may not use (4 atoms): 8 s on 4 vCPUs (Intel Xeon).", "The learned potential PET-OMat, screening and relaxations of candidate slabs, 3 runs (at most 112 atoms): from 24 s (1 face) to 95 s (13 faces) on 16 vCPUs, summing to 2.4 min.", "r²SCAN relaxation in a fixed cell, 5 runs (cell with vacuum): from 14 s (12 atoms, 81 k-points, 4 steps) to 85 s (32 atoms, 36 k-points, 5 steps) on 16 vCPUs (AMD EPYC), summing to 3.5 min.", "r²SCAN single point, 4 runs: from 15 s (4 atoms, 13×13×13 k-mesh) to 72 s (4 atoms, 3,211 k-points) on 4 vCPUs (AMD EPYC), summing to 3.1 min.", "r²SCAN single point, 6 runs: from 25 s (8 atoms, 1,352 k-points) to 55 s (32 atoms, 65 k-points, cell with vacuum) on 16 vCPUs (AMD EPYC), summing to 4.1 min.", "Together these used 2.9 vCPU-hours.", "These runs were for 5 cuts of its faces together."]}}